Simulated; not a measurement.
{"material": "amorphous Be₀.₆Ti₀.₄O₁.₄ on 4H-SiC", "family": "amorphous insulators on GaN and silicon carbide", "design": {"channel": "4H-SiC", "host": "Be", "guest": "Ti", "share": 0.4, "nitrogen": 0}, "what": "one cell of amorphous Be₀.₆Ti₀.₄O₁.₄", "formula": "Be30Ti20O70", "method": "Quenched from the melt with the learned potential PET-MAD, which also gave the vibrations, and relaxed with its cell in r²SCAN (our DFT code). The gap with vibrations is from one snapshot, so its difference from the gap at rest is noisy. A gap is at Γ. It passes over one filled level for every 20 anions, and up to as many empty ones that are spread over fewer than ten atoms. The optical permittivity is from r²SCAN in VASP.", "check_against_measurements": {"summary": "Barriers for holes were compared with 18 photoemission values from three groups, mostly of simple oxides on GaN. A change of insulator within one group's values was 0.63 eV off, against 1.03 eV for predicting no change, but among the metal oxides alone it was hardly better than predicting no change. Barriers for electrons failed the same check (1.6 eV off, no better than no change), and oxynitrides, the interface's own dipole and the other properties are unchecked.", "properties": {"barrier for holes": {"bar": "missed, with an error in a change of 0.63 eV, where 0.5 was allowed and predicting no change gives 1.03", "least_change_taken_as_resolved": "0.65 eV"}}, "failed": {"barrier for electrons": "an error in a change of 1.63 eV, against a bar of 0.50 and 1.60 for predicting no change"}}, "known_limit": "Against 12 measured cases on GaN and SiC, ten of this method's conduction edges were within about 0.8 eV, as often high as low. MgO's was about 3 eV too low, and that of an oxide of Al and Ti 1.5 eV too high. So a change in the barrier for electrons between insulators was no better than predicting none.", "caveats": ["By our own rule, a cell is partly crystallised if its cations' strongest Bragg peak is over half a perfect crystal's. Glassy ones have 0.15 to 0.4 of it, and some lie between.", "The hybrid's gaps of these glasses can miss those of real films by about 2 eV either way. Silica's is 9.9 eV against a measured 8.9 (Afanas'ev and Stesmans, 2000), and MgO's barriers on GaN are 2.3 eV for holes and 0.1 for electrons, against a measured 1.2 and 2.8 (Supardan and colleagues, 2019)."], "quench_ps": 15.0, "partly_crystallised": false, "density_g_cm3": 2.857, "optical_permittivity_zz": 3.596, "gap_ev": {"r2scan": 3.315, "hse06": 4.573, "dielectric_dependent_pbe0": 5.605, "dielectric_dependent_pbe0_with_vibrations": 5.409}, "cations": {"Be": {"anions_around": 3.567, "median_bond_angstrom": 1.603}, "Ti": {"anions_around": 5.45, "median_bond_angstrom": 1.924}}, "largest_force_left_ev_angstrom": 0.021, "structure_from_learned_potential": {"lattice_angstrom": [[11.107, 0.0, 0.0], [0.0, 11.107, 0.0], [0.0, 0.0, 11.107]], "sites_fractional": [["O", 0.9585, 0.5763, 0.248], ["O", 0.3966, 0.6312, 0.5196], ["O", 0.3594, 0.1827, 0.8857], ["O", 0.4217, 0.8615, 0.597], ["O", 0.6993, 0.4124, 0.8131], ["O", 0.7391, 0.34, 0.5881], ["O", 0.2669, 0.2725, 0.7176], ["Ti", 0.7922, 0.7962, 0.4512], ["Ti", 0.6364, 0.0639, 0.7944], ["Ti", 0.0679, 0.2998, 0.0843], ["O", 0.5121, 0.7756, 0.8344], ["O", 0.6464, 0.5495, 0.6383], ["O", 0.5172, 0.6678, 0.3364], ["O", 0.4269, 0.0999, 0.5558], ["Be", 0.3657, 0.5828, 0.6503], ["O", 0.9263, 0.9672, 0.6748], ["Be", 0.6564, 0.6781, 0.2999], ["Be", 0.0469, 0.8707, 0.1645], ["Ti", 0.0415, 0.6757, 0.3627], ["Ti", 0.0557, 0.9429, 0.7936], ["O", 0.4528, 0.1946, 0.1117], ["Ti", 0.6762, 0.604, 0.0095], ["Ti", 0.3704, 0.2949, 0.2257], ["Be", 0.1631, 0.0917, 0.1667], ["Ti", 0.9209, 0.7026, 0.6777], ["Ti", 0.857, 0.8283, 0.9766], ["Be", 0.6545, 0.934, 0.3297], ["O", 0.931, 0.3403, 0.1927], ["O", 0.0829, 0.6526, 0.6724], ["Be", 0.852, 0.29, 0.2948], ["Be", 0.3056, 0.3663, 0.6279], ["Be", 0.0273, 0.2172, 0.8747], ["O", 0.364, 0.2274, 0.3649], ["O", 0.0927, 0.4683, 0.0596], ["Ti", 0.8214, 0.4835, 0.1976], ["Ti", 0.7115, 0.0829, 0.0577], ["Be", 0.2238, 0.6964, 0.0944], ["O", 0.0507, 0.1139, 0.7765], ["O", 0.7081, 0.8086, 0.2995], ["O", 0.1453, 0.5971, 0.4528], ["Ti", 0.4364, 0.7813, 0.4325], ["O", 0.5703, 0.4599, 0.455], ["Be", 0.6649, 0.5512, 0.5034], ["O", 0.173, 0.2297, 0.1865], ["O", 0.024, 0.4255, 0.5898], ["Be", 0.069, 0.5526, 0.1629], ["O", 0.7448, 0.1606, 0.8784], ["O", 0.1826, 0.622, 0.212], ["O", 0.9632, 0.1856, 0.0081], ["Ti", 0.5717, 0.396, 0.6473], ["Be", 0.4666, 0.5487, 0.4046], ["O", 0.906, 0.2051, 0.6036], ["Be", 0.6134, 0.3562, 0.3612], ["Be", 0.4562, 0.2131, 0.4712], ["O", 0.0816, 0.9609, 0.9533], ["O", 0.0771, 0.8221, 0.3012], ["O", 0.7922, 0.4696, 0.0271], ["O", 0.9553, 0.7862, 0.0899], ["Be", 0.262, 0.2946, 0.8621], ["O", 0.2543, 0.4901, 0.6029], ["O", 0.7322, 0.6386, 0.425], ["Be", 0.7862, 0.9309, 0.6801], ["Be", 0.6515, 0.7857, 0.8588], ["O", 0.2774, 0.6245, 0.9948], ["O", 0.694, 0.2509, 0.0746], ["O", 0.8639, 0.5553, 0.6991], ["O", 0.9448, 0.7298, 0.4868], ["Be", 0.7995, 0.0592, 0.3211], ["Be", 0.4743, 0.9747, 0.5315], ["O", 0.7168, 0.653, 0.8485], ["O", 0.5604, 0.2348, 0.7374], ["O", 0.3423, 0.493, 0.3581], ["O", 0.3118, 0.8192, 0.3471], ["O", 0.3068, 0.4286, 0.9046], ["Ti", 0.3934, 0.5647, 0.8805], ["O", 0.3312, 0.9217, 0.9226], ["O", 0.7021, 0.7776, 0.014], ["Be", 0.2805, 0.5497, 0.4705], ["O", 0.534, 0.3504, 0.2412], ["Ti", 0.7799, 0.3232, 0.9177], ["O", 0.5262, 0.5567, 0.9829], ["O", 0.8499, 0.989, 0.0187], ["Ti", 0.8998, 0.3671, 0.6616], ["O", 0.4296, 0.3196, 0.5777], ["O", 0.2704, 0.0432, 0.0933], ["O", 0.7767, 0.9698, 0.4238], ["Ti", 0.4008, 0.0722, 0.9916], ["O", 0.5763, 0.0343, 0.9824], ["Be", 0.5698, 0.27, 0.1363], ["O", 0.1869, 0.8669, 0.7336], ["O", 0.5365, 0.9228, 0.4144], ["Be", 0.2118, 0.8246, 0.2595], ["O", 0.7057, 0.0578, 0.6376], ["Be", 0.1883, 0.7279, 0.7199], ["O", 0.0448, 0.0152, 0.1682], ["O", 0.9438, 0.7923, 0.8236], ["O", 0.3051, 0.432, 0.1423], ["O", 0.9246, 0.3238, 0.8258], ["O", 0.7003, 0.5991, 0.1837], ["O", 0.6052, 0.2241, 0.4411], ["O", 0.1419, 0.2758, 0.9326], ["Be", 0.2833, 0.5234, 0.2405], ["Be", 0.9589, 0.1023, 0.6736], ["Be", 0.1158, 0.533, 0.591], ["Be", 0.9854, 0.046, 0.0408], ["O", 0.4739, 0.0185, 0.7673], ["Be", 0.7265, 0.5523, 0.7528], ["O", 0.7143, 0.9119, 0.8109], ["O", 0.7532, 0.3892, 0.3141], ["Ti", 0.7462, 0.181, 0.5213], ["O", 0.4518, 0.4956, 0.7322], ["O", 0.3163, 0.6787, 0.75], ["Ti", 0.4098, 0.177, 0.7061], ["Ti", 0.393, 0.8553, 0.7716], ["Be", 0.2392, 0.4801, 0.0228], ["O", 0.8405, 0.1791, 0.3717], ["O", 0.7752, 0.799, 0.6175], ["Be", 0.219, 0.9312, 0.0146], ["O", 0.1971, 0.8291, 0.117], ["O", 0.703, 0.0388, 0.2196]]}, "structure_after_r2scan": {"lattice_angstrom": [[11.11, 0.087, 0.05], [0.087, 11.13, 0.123], [0.05, 0.123, 11.038]], "sites_fractional": [["O", 0.9572, 0.5717, 0.2498], ["O", 0.3966, 0.636, 0.5218], ["O", 0.3629, 0.1835, 0.8871], ["O", 0.4226, 0.8643, 0.5983], ["O", 0.7018, 0.4107, 0.8129], ["O", 0.7391, 0.3448, 0.5851], ["O", 0.2662, 0.2734, 0.7186], ["Ti", 0.7915, 0.7924, 0.4497], ["Ti", 0.637, 0.0639, 0.794], ["Ti", 0.0644, 0.2987, 0.0826], ["O", 0.5149, 0.7799, 0.8363], ["O", 0.6453, 0.5498, 0.6351], ["O", 0.5191, 0.6728, 0.3368], ["O", 0.4292, 0.1019, 0.5566], ["Be", 0.3658, 0.584, 0.6528], ["O", 0.9267, 0.9687, 0.674], ["Be", 0.6582, 0.6792, 0.2976], ["Be", 0.0469, 0.8709, 0.1673], ["Ti", 0.0416, 0.6741, 0.36], ["Ti", 0.0538, 0.9423, 0.7937], ["O", 0.4544, 0.1907, 0.112], ["Ti", 0.6756, 0.5997, 0.0047], ["Ti", 0.3695, 0.2902, 0.2234], ["Be", 0.1604, 0.09, 0.1672], ["Ti", 0.9203, 0.7021, 0.6795], ["Ti", 0.8614, 0.8277, 0.981], ["Be", 0.6572, 0.9332, 0.327], ["O", 0.928, 0.3391, 0.1906], ["O", 0.0835, 0.6529, 0.676], ["Be", 0.8485, 0.2881, 0.2923], ["Be", 0.3042, 0.3683, 0.628], ["Be", 0.027, 0.2163, 0.8728], ["O", 0.3603, 0.2286, 0.3672], ["O", 0.0922, 0.467, 0.0592], ["Ti", 0.8197, 0.4842, 0.1985], ["Ti", 0.711, 0.0819, 0.0575], ["Be", 0.2222, 0.6954, 0.0959], ["O", 0.0488, 0.1136, 0.7751], ["O", 0.7095, 0.8082, 0.2953], ["O", 0.1464, 0.6013, 0.455], ["Ti", 0.4385, 0.785, 0.4336], ["O", 0.569, 0.4625, 0.4533], ["Be", 0.667, 0.5487, 0.4999], ["O", 0.169, 0.2272, 0.1856], ["O", 0.0252, 0.4292, 0.5873], ["Be", 0.0669, 0.549, 0.1632], ["O", 0.7446, 0.1604, 0.8767], ["O", 0.1775, 0.6189, 0.2129], ["O", 0.9587, 0.1859, 0.0066], ["Ti", 0.5707, 0.3969, 0.6434], ["Be", 0.4663, 0.5548, 0.4045], ["O", 0.9053, 0.208, 0.6024], ["Be", 0.6095, 0.3576, 0.3594], ["Be", 0.4552, 0.2166, 0.4715], ["O", 0.0812, 0.961, 0.9541], ["O", 0.0793, 0.8227, 0.3046], ["O", 0.7915, 0.4689, 0.0262], ["O", 0.9578, 0.7845, 0.0979], ["Be", 0.2618, 0.2936, 0.8636], ["O", 0.2552, 0.4941, 0.6068], ["O", 0.7359, 0.6344, 0.4206], ["Be", 0.7874, 0.9319, 0.6765], ["Be", 0.6552, 0.7865, 0.8582], ["O", 0.2768, 0.6221, 0.9975], ["O", 0.6931, 0.249, 0.0743], ["O", 0.8632, 0.5549, 0.6984], ["O", 0.9443, 0.7252, 0.487], ["Be", 0.8011, 0.0572, 0.3225], ["Be", 0.4759, 0.9765, 0.5308], ["O", 0.7123, 0.6511, 0.8437], ["O", 0.5618, 0.2356, 0.7347], ["O", 0.3435, 0.5009, 0.3611], ["O", 0.3148, 0.8276, 0.3468], ["O", 0.3058, 0.4249, 0.9087], ["Ti", 0.3919, 0.5599, 0.8828], ["O", 0.3315, 0.9236, 0.9227], ["O", 0.7073, 0.7745, 0.0091], ["Be", 0.2817, 0.5564, 0.4729], ["O", 0.531, 0.3487, 0.2388], ["Ti", 0.7824, 0.3195, 0.9181], ["O", 0.5252, 0.5511, 0.9823], ["O", 0.8501, 0.9885, 0.018], ["Ti", 0.9004, 0.37, 0.6593], ["O", 0.4277, 0.3224, 0.5761], ["O", 0.2693, 0.0415, 0.0946], ["O", 0.7827, 0.9622, 0.4219], ["Ti", 0.4013, 0.0688, 0.9924], ["O", 0.5775, 0.032, 0.9825], ["Be", 0.5689, 0.2677, 0.1359], ["O", 0.1859, 0.865, 0.7355], ["O", 0.541, 0.9242, 0.4157], ["Be", 0.2137, 0.8296, 0.2613], ["O", 0.7074, 0.0596, 0.6343], ["Be", 0.1885, 0.7268, 0.7232], ["O", 0.0428, 0.0149, 0.1685], ["O", 0.944, 0.792, 0.8269], ["O", 0.3013, 0.4299, 0.1478], ["O", 0.9268, 0.3241, 0.823], ["O", 0.6985, 0.5998, 0.1804], ["O", 0.6036, 0.2289, 0.4427], ["O", 0.1407, 0.2723, 0.9314], ["Be", 0.2806, 0.5216, 0.2443], ["Be", 0.9592, 0.103, 0.6717], ["Be", 0.1163, 0.5362, 0.5932], ["Be", 0.9841, 0.0458, 0.04], ["O", 0.4761, 0.0196, 0.7679], ["Be", 0.7249, 0.5508, 0.7496], ["O", 0.715, 0.9132, 0.8081], ["O", 0.7498, 0.3874, 0.3135], ["Ti", 0.7473, 0.1861, 0.5222], ["O", 0.4528, 0.4937, 0.733], ["O", 0.3177, 0.6781, 0.7533], ["Ti", 0.4107, 0.1789, 0.7055], ["Ti", 0.394, 0.8559, 0.7725], ["Be", 0.2377, 0.4789, 0.0256], ["O", 0.8395, 0.1768, 0.371], ["O", 0.7771, 0.799, 0.6185], ["Be", 0.219, 0.9318, 0.015], ["O", 0.1989, 0.8282, 0.1181], ["O", 0.7032, 0.0394, 0.2218]]}, "run_times": ["r²SCAN and HSE06 on the channel's crystal in our DFT code (8 atoms): 8 s on 16 vCPUs (Intel Xeon).", "melt, quench and vibrations of the glass with PET-MAD, 6 runs (120 atoms): 2,439 to 3,404 s each on 4 vCPUs (AMD EPYC).", "r²SCAN relaxation of the glass in our DFT code, 6 runs (120 atoms): 126 to 853 s each on 16 vCPUs (AMD EPYC, Intel Xeon).", "levels of the glass in our DFT code, once with HSE06 and twice with dielectric-dependent PBE0, 6 runs (120 atoms): 189 to 798 s each on 16 vCPUs (AMD EPYC, Intel Xeon).", "melt and quench of the insulator on the channel with PET-MAD, 10 runs (295 atoms): 785 to 1,847 s each on 16 vCPUs (AMD EPYC, Intel Xeon).", "r²SCAN relaxation of the stack in our DFT code, 10 runs (391 atoms): 169 to 336 s each on 16 vCPUs (AMD EPYC, Intel Xeon)."]}